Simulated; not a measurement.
{"formula": "Ba2AgGe", "space_group": "P2_1/m", "property": "plasma frequency and Fermi velocity", "method": {"name": "r²SCAN", "program": "The DFT code and BoltzTraP2 26.3.1", "known_error": "In our tests on 28 metals, its plasma frequencies missed the measured ones by 13% in the median and were mostly too high, most of all in the magnets Fe and FeSn, at 1.7 and 2.6 times the measured."}, "notes": ["BoltzTraP2 interpolated the bands from 585 irreducible k-points. The sums over the Fermi surface are at 300 K, without spin–orbit coupling. The plasma frequency is Drude's, unscreened. All electrons are taken to have one mean free path λ, which isn't calculated. Correlations that make electrons heavier are left out."], "structure": {"cell": {"a": 6.617, "b": 4.827, "c": 9.357, "beta": 110.03}, "sites": [["Ba", "2e", 0.2036, 0.25, 0.4314], ["Ba", "2e", 0.7114, 0.25, 0.9271], ["Ag", "2e", 0.6762, 0.25, 0.2733], ["Ge", "2e", 0.15, 0.25, 0.7836]], "relaxed_in": "r²SCAN", "starting_structure": "a calculated one from the Alexandria database"}, "values": {"plasma_frequency_eV": 2.1, "rms_fermi_velocity_1e5_m_per_s": 2.97, "resistivity_times_mean_free_path_1e-16_ohm_m2": 35.4, "lowest_plasma_frequency_eV": 1.56, "highest_plasma_frequency_eV": 2.84, "resistivity_times_mean_free_path_along_best_axis_1e-16_ohm_m2": 19.7, "resistivity_times_mean_free_path_along_worst_axis_1e-16_ohm_m2": 62.7}, "ground_state": {"method": "r²SCAN", "program": "dft", "energy_above_hull_meV_per_atom": 78, "magnetic_order": "none"}, "notes_on_the_results": {"notes": ["The plasma frequency is 2.84 eV along b, 1.67 at 4° from [101] and 1.56 at 17° from [10−1], with a root mean square of 2.10. On their own k-mesh, these sums have 0.68 states per eV and atom at the Fermi level.", "The resistivity times λ is 19.7 × 10⁻¹⁶ Ω m² along b, 55.9 at 2° from [101] and 62.7 at 19° from [10−1], with a harmonic mean of 35.4."]}, "run_times": {"this_property": ["r²SCAN single point with band energies, 5 runs (8 atoms, 160 k-points): from 12 s (bands at 84 k-points) to 22 s (bands at 585 k-points) on 16 vCPUs, summing to 79 s.", "BoltzTraP2, band interpolation and Boltzmann transport, 3 runs (8 atoms, 5 bands): from 3 s (84 irreducible k-points) to 4 s (585 irreducible k-points) on 4 vCPUs (AMD EPYC), summing to 10 s.", "Together these used 22 vCPU-minutes."]}}